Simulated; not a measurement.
{"formula": "Cs2CrSe3", "space_group": "Cmcm", "property": "orbital make-up of the electronic states", "method": {"name": "r²SCAN+rVV10, with Löwdin's projections of the states", "program": "our DFT code", "known_error": "In our tests on 61 crystals, our DFT code and VASP agreed within 0.05 eV on a centre and 1 point on a share nine times in ten, but another choice of orbitals often changes a share by 10 to 60% of itself, and typically moves a centre by 0.1 eV, or by 0.3 for an early metal's d and 0.7 for a metal's p."}, "notes": ["Our DFT code projects the states on free atoms' orbitals, made orthogonal by Löwdin's method, and our own script averages over energy, so counts and shares are approximate.", "A shell's centre is the mean energy of the middle 80% of its filled states, over all its element's atoms, and its marks are the means around their 10% and 90% points. Its count includes its share of the bonds, so a formally empty shell has one too.", "Energies are from the Fermi level, and states are counted down to −17 eV. A shell may have gaps between its marks, so its centre is a mean and needn't be a level. Weight in a distant band can pull a mark far out, and the centre too.", "Densities of states are of both spins, and are converged to about 5%, except beside narrow peaks and in dips. Those at the Fermi level are averaged over about 0.1 eV, so beside a steep edge they take in its tail.", "The empty d shell of Cs isn't projected on, though those of Ca, Sr and Ba are. So the other atoms' figures take in part of that weight, and can read up to about a fifth higher than they would beside one of those three.", "The rest of the states lies in shells that aren't named, such as most elements' outer s, or in no orbital, as between the atoms. Most metals' empty p shells aren't projected on, so their neighbours' counts and shares take in part of that weight.", "These states are calculated without spin–orbit coupling, which would split Cs 5p and Se 4p.", "The remaining notes are on the crystal's structure and ground state.", "Without a U, r²SCAN+rVV10 can turn an insulating sulfide or selenide with moments into a metal, as r²SCAN did GaV₄S₈ in our tests, though most such metals had no gap in HSE06 either.", "r²SCAN+rVV10 can give a metal moments that are too large, or that the real one lacks, and can choose the wrong order."], "structure": {"cell": {"a": 12.699, "b": 9.419, "c": 6.639}, "sites": [["Cs", "8g", 0.1521, 0.1628, 0.25], ["Cr", "4c", 0, 0.577, 0.25], ["Se", "4c", 0, 0.8246, 0.25], ["Se", "8e", 0.3702, 0, 0]], "relaxed_in": "r²SCAN+rVV10", "starting_structure": "a calculated one from the Open Quantum Materials Database"}, "values": {"filled_shells": {"Cs 5p": {"electrons_per_atom": 6.0, "centre_eV": -8.79, "lower_mark_eV": -9.2, "upper_mark_eV": -8.5}, "Cr 3d": {"electrons_per_atom": 4.8, "centre_eV": -2.4, "lower_mark_eV": -4.8, "upper_mark_eV": -0.7}, "Se 4p": {"electrons_per_atom": 4.8, "centre_eV": -2.32, "lower_mark_eV": -4.1, "upper_mark_eV": -0.8}}, "states_at_the_fermi_level_per_eV_per_atom": 0.41, "mean_states_per_eV_per_atom_in_ranges_from_the_fermi_level": {"−1.5 to 0 eV": 0.6, "−0.3 to 0 eV": 0.52, "0 to 0.3 eV": 0.4, "0 to 1.5 eV": 0.24}, "shares_at_the_fermi_level_percent": {"Se 4p": 56, "Cr 3d": 37, "the rest": 7}, "states_at_the_fermi_level_per_eV_per_atom_of_its_element": {"Cr 3d": 0.92, "Se 4p": 0.47}}, "ground_state": {"method": "r²SCAN+rVV10", "program": "our DFT code", "energy_above_hull_meV_per_atom": 44, "magnetic_order": "ferromagnetic"}, "notes_on_the_results": {"notes": ["Within 1.5 eV of the Fermi level the density of states, per eV and atom and averaged over about 0.1 eV, is highest (1.27) at −1.10 eV. It stays above half of that from −1.98 to −0.88 eV, which reaches beyond those 1.5 eV. Within 1.5 eV of the Fermi level it is lowest (0.032) at +0.55 eV."]}, "run_times": {"this_property": ["Our DFT code, r²SCAN+rVV10 single point with density of states (12 atoms, 150 k-points, 810-point k-mesh for the density of states, spin-polarised): 2.4 min on 16 vCPUs (Intel Xeon)."]}}